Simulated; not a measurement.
{"formula": "ScTiSe3", "space_group": "C2/m", "property": "orbital make-up of the electronic states", "method": {"name": "r²SCAN, with Löwdin's projections of the states", "program": "our DFT code", "known_error": "In our tests on 61 crystals, our DFT code and VASP agreed within 0.05 eV on a centre and 1 point on a share nine times in ten, but another choice of orbitals often changes a share by 10 to 60% of itself, and typically moves a centre by 0.1 eV, or by 0.3 for an early metal's d and 0.7 for a metal's p."}, "notes": ["Our DFT code projects the states on free atoms' orbitals, made orthogonal by Löwdin's method, and our own script averages over energy, so counts and shares are approximate.", "A shell's centre is the mean energy of the middle 80% of its filled states, over all its element's atoms, and its marks are the means around their 10% and 90% points. Its count includes its share of the bonds, so a formally empty shell has one too.", "Energies are from the Fermi level, and states are counted down to −17 eV. A shell may have gaps between its marks, so its centre is a mean and needn't be a level. Weight in a distant band can pull a mark far out, and the centre too.", "Densities of states are of both spins, and are converged to about 5%, except beside narrow peaks and in dips. Those at the Fermi level are averaged over about 0.1 eV, so beside a steep edge they take in its tail.", "The rest of the states lies in shells that aren't named, such as most elements' outer s, or in no orbital, as between the atoms. Most metals' empty p shells aren't projected on, so their neighbours' counts and shares take in part of that weight.", "The d shell of Sc is wide enough to take in part of the neighbours' states, so its weight in the filled states and at the Fermi level can be too high.", "These states are calculated without spin–orbit coupling, which would split Se 4p.", "The remaining notes are on the crystal's structure and ground state.", "r²SCAN can give a metal moments that are too large, or that the real one lacks, and can choose the wrong order."], "caution": "The crystal's structure or ground state is in some doubt; see the notes after the results.", "structure": {"cell": {"a": 6.495, "b": 11.466, "c": 6.466, "beta": 109.24}, "sites": [["Sc", "4g", 0, 0.1663, 0], ["Ti", "4h", 0, 0.3472, 0.5], ["Se", "4i", 0.2601, 0, 0.25], ["Se", "8j", 0.2426, 0.1755, 0.7367]], "relaxed_in": "r²SCAN", "starting_structure": "a calculated one from the Alexandria database"}, "values": {"filled_shells": {"Sc 3d": {"electrons_per_atom": 1.7, "centre_eV": null, "lower_mark_eV": null, "upper_mark_eV": -1.5}, "Ti 3d": {"electrons_per_atom": 2.7, "centre_eV": -2.65, "lower_mark_eV": -6.5, "upper_mark_eV": -0.2}, "Se 4p": {"electrons_per_atom": 4.7, "centre_eV": -3.48, "lower_mark_eV": -5.1, "upper_mark_eV": -1.8}}, "states_at_the_fermi_level_per_eV_per_atom": 0.17, "mean_states_per_eV_per_atom_in_ranges_from_the_fermi_level": {"−1.5 to 0 eV": 0.19, "−0.3 to 0 eV": 0.39, "0 to 0.3 eV": 0.3, "0 to 1.5 eV": 0.72}, "shares_at_the_fermi_level_percent": {"Ti 3d": 73, "Se 4p": 13, "Sc 3d": 12, "the rest": 3}, "states_at_the_fermi_level_per_eV_per_atom_of_its_element": {"Sc 3d": 0.097, "Ti 3d": 0.61, "Se 4p": 0.035}}, "ground_state": {"method": "r²SCAN", "program": "our DFT code", "energy_above_hull_meV_per_atom": 76, "magnetic_order": "antiferromagnetic"}, "notes_on_the_results": {"notes": ["Part of Sc 3d lies far down, among the s bands, which pull its lower mark down to −9.4 eV, and can pull its centre too, which comes out at −3.51 eV, so neither is given as a value.", "Within 1.5 eV of the Fermi level the density of states, per eV and atom and averaged over about 0.1 eV, is highest (1.34) at the upper end of that range. Within 1.5 eV of the Fermi level it is lowest (0.002) at −0.75 eV.", "The remaining notes are on the crystal's structure and ground state.", "The ground state's bands, in r²SCAN, touch or overlap only slightly, and that functional can close a real gap."]}, "run_times": {"this_property": ["Our DFT code, r²SCAN single point with density of states (20 atoms, 147 k-points, 864-point k-mesh for the density of states, spin-polarised): 12 min on 16 vCPUs (Intel Xeon)."]}}